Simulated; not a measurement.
{"formula": "Mg3MoO6", "space_group": "R-3", "property": "lattice thermal conductivity", "of": {"temperature_K": 600}, "method": {"name": "the phonons' Boltzmann equation with three-phonon, four-phonon and isotope scattering, and wave-like tunnelling between branches, on forces from r²SCAN", "program": "The DFT code, phono3py 4.13 and FourPhonon 1.3, with our own scripts for the force constants", "known_error": "In our tests near 300 K, some in PBEsol, crystals that were too anharmonic for this method or had imaginary modes came out at 0.3 to 4 times the measured value."}, "notes": ["The crystal is taken as perfectly ordered, and any mixing of its elements on one kind of site, as in a solid solution, would usually lower the conductivity, and greatly if their masses differ widely.", "An element's sites are numbered in the order in which the structure lists them.", "Wavevectors q are in the reciprocal axes of the conventional cell.", "The remaining notes are on the crystal's structure and ground state.", "The gap in r²SCAN is typically 20 to 30% too narrow, by our tests."], "caution": "Some of these results are doubtful; see the notes after them.", "values": {"conductivity_W_per_m_K": null}, "structure": {"cell": {"a": 8.607, "c": 10.115}, "sites": [["Mg", "18f", 0.0429, 0.2701, 0.2063], ["Mo", "3a", 0, 0, 0], ["Mo", "3b", 0, 0, 0.5], ["O", "18f", 0.0214, 0.1865, 0.8861], ["O", "18f", 0.0241, 0.1975, 0.3971]], "relaxed_in": "r²SCAN", "starting_structure": "a calculated one from the Alexandria database"}, "ground_state": {"method": "r²SCAN", "program": "dft", "energy_above_hull_meV_per_atom": 61, "magnetic_order": "none"}, "notes_on_the_results": {"notes": ["The conductivity isn't settled, since at 600 K the calculated widths of its phonons are on average 10.7% of their frequencies, and we trust this perturbation theory only up to 8%. The fitted force constants give no imaginary phonon.", "The solution itself came to 2.23 W/(m K), as a mean over directions. That and the figures below may be far off, and count as no values. In our tests, crystals that were too anharmonic mostly came out at 0.4 to 0.9 times their measured conductivities, but CuI at 4 times. The force constants were fitted to the forces in 70 randomly displaced supercells, with Born charges found by perturbation theory with r²SCAN.", "By direction, the solution came to 2.31 W/(m K) in the plane of a and b, and 2.08 along c.", "The heat capacity is 3.52 MJ/(m³ K). In displacements as large as classical thermal motion's, the cubic forces are 22% of the harmonic ones. The strongest bonds set that figure, which says little of a loosely held atom. Over all the modes, most of which carry little heat, the phonons' widths are on average 10.7% of their frequencies. Four-phonon collisions make 14% of the scattering of those that carry the heat.", "Half of the heat is carried by phonons below 70 cm⁻¹, and nine tenths below 326, in a spectrum that reaches 828 and whose widest gap runs from 511 to 562. Half is carried by free paths of over 8.8 nm, in modes that hold 0.34% of the heat capacity. Half is carried by phonons that are faster than 3.9 km/s, and half by those that live longer than 1.8 ps. These medians follow whichever modes still carry the heat, so more scattering can raise them.", "By frequency, in steps of 50 cm⁻¹ from zero, the shares of the heat are 33, 36, 10, 5, 3, 3, 3, 2, 2 and 1%, with 4% above 500. By branch, counted from the lowest at each wavevector, the first 6 carry 19, 31, 21, 3, 4 and 3%, and the other 54 together 19%.", "These are the 8 modes with the largest shares of the heat on this mesh of 375 wavevectors, each with its number of equivalent wavevectors, its frequency, speed and lifetime, and their joint share: branch 2 at q = (1/5, 0, 0), ×6, 43 cm⁻¹, 4.6 km/s, 8.5 ps, 10.4%; branch 3 at q = (1/5, 0, 0), ×6, 70 cm⁻¹, 7.4 km/s, 2.4 ps, 7.4%; branch 3 at q = (0, 1/5, 1/5), ×6, 87 cm⁻¹, 7.4 km/s, 1.9 ps, 4.8%; branch 2 at q = (0, 0, 1/5), ×2, 29 cm⁻¹, 4.3 km/s, 13 ps, 3.4%; branch 1 at q = (0, 0, 1/5), ×2, 29 cm⁻¹, 4.3 km/s, 13 ps, 3.4%; branch 1 at q = (1/5, 0, 1/5), ×6, 44 cm⁻¹, 3.9 km/s, 4.8 ps, 3.3%; branch 3 at q = (1/5, 0, 1/5), ×6, 83 cm⁻¹, 7.1 km/s, 1.4 ps, 3.1%; branch 2 at q = (1/5, 0, 1/5), ×6, 49 cm⁻¹, 4.7 km/s, 3.0 ps, 2.9%. The modes nearest Γ also stand for the longer waves that the mesh misses, so their shares, and those of the lowest frequencies, depend on the mesh.", "It would be 8% higher without four-phonon scattering, the same with one isotope of each element, and the same by relaxation times, which treat every collision as resisting the flow. Tunnelling between modes gives 52% of it, or 1.2 W/(m K), which is left out of the shares of the heat above. Our own correction for the longest sound waves, which phono3py's mesh samples poorly, gives 9% of the conductivity. In grains of 100 nm, whose walls scatter every phonon, it is 2.09 W/(m K), or 94% as much. Of the heat in those grains, tunnelling aside, half is carried below 82 cm⁻¹ and nine tenths below 352, and the lowest three branches carry 67%. With the bulk crystal's tunnelling, the conductivity within such a grain is 2.18 W/(m K) along a, 2.18 along b and 1.92 along c. Tunnelling isn't calculated again for the mean values without four-phonon scattering, with one isotope of each element and in grains, but is held at 1.2 W/(m K).", "By the fitted force constants, the lowest optical mode at Γ is 111 cm⁻¹, with 50% of its kinetic energy on Mo (26% on Mo2 and 24% on Mo1), 28% on Mg and 22% on O (12% on O1); and the lowest mode of the waves that double the cell, at q = (0, 1/2, 1), is 80 cm⁻¹, with 57% of its kinetic energy on Mo (41% on Mo2 and 16% on Mo1), 27% on Mg and 16% on O (11% on O2).", "At 600 K its phonons are strongly damped. Heat then also shifts their frequencies, which is left out, and can change the value by a third or more.", "A separate calculation of its harmonic spectrum, by frozen waves, found no imaginary mode at its own wavevectors.", "The remaining notes are on the crystal's structure and ground state.", "Another structure of this formula, one from Alexandria in space group R3, lies 17 meV per atom below the crystal."]}, "run_times": {"this_property": ["Drawing of randomly displaced supercells: 3 s on 4 vCPUs (AMD EPYC).", "r²SCAN single point, 68 runs: from 7 s (80 atoms, 4 k-points) to 24 s (100 atoms, 2×2×2 k-mesh) on 16 vCPUs, summing to 14 min.", "r²SCAN single point, 6 runs (60 atoms, 4 k-points): 11 to 16 s each on 4 vCPUs (AMD EPYC), summing to 72 s.", "r²SCAN DFPT permittivity and Born charges with their ground state (20 atoms, 81 k-points, further k-points of its own for the field's response): 15 s on 16 vCPUs (AMD EPYC).", "phono3py and FourPhonon, phonon Boltzmann transport with three-phonon scattering and randomly sampled four-phonon processes, after a fit of force constants to given forces (20 atoms, 375 three-phonon q-points): 4.9 min on 16 vCPUs (AMD EPYC).", "Together these used 5.3 vCPU-hours."]}}